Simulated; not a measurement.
{"formula": "Ni8Ge2As", "space_group": "Immm", "property": "plasma frequency and Fermi velocity", "method": {"name": "r²SCAN", "program": "The DFT code and BoltzTraP2 26.3.1", "known_error": "In our tests on 28 metals, its plasma frequencies missed the measured ones by 13% in the median and were mostly too high, most of all in the magnets Fe and FeSn, at 1.7 and 2.6 times the measured."}, "notes": ["BoltzTraP2 interpolated the bands from 645 irreducible k-points. The sums over the Fermi surface are at 300 K, without spin–orbit coupling. The plasma frequency is Drude's, unscreened. All electrons are taken to have one mean free path λ, which isn't calculated. Correlations that make electrons heavier are left out."], "structure": {"cell": {"a": 3.666, "b": 6.464, "c": 10.764}, "sites": [["Ni", "4g", 0, 0.2949, 0], ["Ni", "4i", 0, 0, 0.1515], ["Ni", "8l", 0, 0.2342, 0.3377], ["Ge", "4j", 0.5, 0, 0.3205], ["As", "2b", 0, 0.5, 0.5]], "relaxed_in": "r²SCAN", "starting_structure": "a calculated one from the Alexandria database"}, "values": {"plasma_frequency_eV": 3.41, "rms_fermi_velocity_1e5_m_per_s": 3.25, "resistivity_times_mean_free_path_1e-16_ohm_m2": 15.2, "lowest_plasma_frequency_eV": 2.75, "highest_plasma_frequency_eV": 3.82, "resistivity_times_mean_free_path_along_best_axis_1e-16_ohm_m2": 11.5, "resistivity_times_mean_free_path_along_worst_axis_1e-16_ohm_m2": 21.0}, "ground_state": {"method": "r²SCAN", "program": "dft", "energy_above_hull_meV_per_atom": 70, "magnetic_order": "none"}, "notes_on_the_results": {"notes": ["The plasma frequency is 3.82 eV along b, 3.56 along c and 2.75 along a, with a root mean square of 3.41. On their own k-mesh, these sums have 0.49 states per eV and atom at the Fermi level.", "The resistivity times λ is 11.5 × 10⁻¹⁶ Ω m² along b, 16.0 along c and 21.0 along a, with a harmonic mean of 15.2."]}, "run_times": {"this_property": ["r²SCAN single point with band energies, 5 runs (11 atoms, 432 k-points): from 10 s (bands at 98 k-points) to 28 s (bands at 265 k-points) on 16 vCPUs (Intel Xeon), summing to 1.8 min.", "BoltzTraP2, band interpolation and Boltzmann transport, 3 runs (11 atoms): from 4 s (8 bands, 98 irreducible k-points) to 7 s (8 bands, 645 irreducible k-points) on 4 vCPUs (AMD EPYC), summing to 15 s.", "Together these used 30 vCPU-minutes."]}}